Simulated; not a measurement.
{"formula": "Tl2VBr5Cl", "space_group": "I4mm", "property": "effective masses", "method": {"name": "r²SCAN+U+rVV10 without spin–orbit coupling or phonons, as the bare bands' conductivity masses, averaged over each edge's carriers at 300 K", "program": "The DFT code and BoltzTraP2 26.3.1", "known_error": "We have no test on magnets, whose masses depend strongly on the functional and the U."}, "notes": ["A carrier's mass is the harmonic mean over directions.", "The distance to the next band is the least at one k-point, among the states within 0.1 eV of the edge.", "The masses are averaged over magnetic domains.", "Spin–orbit coupling on its heavy atoms can change the masses markedly.", "The moments are held in their order, which a real crystal may have lost at 300 K. Another order, even of nearly the same energy, can halve or double a heavy mass.", "These masses can depend strongly on the U, and with the same U two codes differed by a quarter in one of our tests. Real carriers in such a crystal may hop as small polarons, which are left out.", "The remaining notes are on the crystal's structure and ground state.", "In our tests on five chlorides and bromides, the gap in r²SCAN with a U was up to 1.5 eV too narrow.", "r²SCAN+U+rVV10 can choose the wrong magnetic order, or give one to a crystal that really has none.", "A U can give moments to a compound with one d electron that really has none, as it does the metal SrVO₃, and VO₂, whose ions really pair."], "caution": "Some of these results are doubtful; see the notes after them.", "values": {"electron_mass_mₑ": 2.3, "electron_masses_by_direction_mₑ": {"in the ab plane": 2.7, "along c": 1.8}, "electron_density_of_states_mass_mₑ": 2.5, "effective_density_of_conduction_states_at_300_K_per_cm3": 9.8e+19, "distance_to_the_next_conduction_band_of_its_spin_eV": 0.03, "hole_mass_mₑ": 1.3, "hole_masses_by_direction_mₑ": {"in the ab plane": 1.4, "along c": 1.0}, "hole_density_of_states_mass_mₑ": 2.3, "effective_density_of_valence_states_at_300_K_per_cm3": 9e+19, "distance_to_the_next_valence_band_of_its_spin_eV": 0.0}, "structure": {"cell": {"a": 7.41, "c": 9.347}, "sites": [["Tl", "4b", 0, 0.5, 0], ["V", "2a", 0, 0, 0.2532], ["Br", "2a", 0, 0, 0.9959], ["Br", "8c", 0.2397, 0.2397, 0.25], ["Cl", "2a", 0, 0, 0.493]], "relaxed_in": "r²SCAN+U+rVV10 (U = 1 eV on V)", "starting_structure": "a calculated one from the Alexandria database"}, "ground_state": {"method": "r²SCAN+U+rVV10", "program": "dft", "energy_above_hull_meV_per_atom": 23, "magnetic_order": "antiferromagnetic", "kind_of_order_is_decided_in_this_method": false}, "notes_on_the_results": {"notes": ["The gap of these bands, 0.72 eV, is well under HSE06's, 1.55, but HSE06 can overstate the gaps of such compounds, so either may be the nearer.", "The magnetic cell is twice as large as the crystal's primitive cell. That folds the bands, so the next band can be the same one, brought from another wavevector.", "The remaining notes are on the crystal's structure and ground state.", "The magnetic order is undecided, since the lowest states are too close to rank with confidence. The spins lie 7.0 Å or more apart and hardly couple, so they would be paramagnetic at all but the lowest temperatures.", "The gap depends on the order: in r²SCAN+U+rVV10 and on the same k-points, another state, with a net moment of 1.0 μB per formula unit, has a gap that is 0.14 eV narrower."]}, "run_times": {"this_property": ["r²SCAN+U+rVV10 single point with band energies, 6 runs (18 atoms, 72 k-points, spin-polarised): from 35 s (bands at 26 k-points) to 4.6 min (bands at 255 k-points) on 16 vCPUs (Intel Xeon), summing to 15 min.", "BoltzTraP2, band interpolation and Boltzmann transport (18 atoms, 16 bands, 465 irreducible k-points): 10 s on 4 vCPUs (AMD EPYC).", "Together these used 4.0 vCPU-hours."]}}